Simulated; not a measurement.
{"formula": "Na2CaMg(PO4)2", "space_group": "P2_1/c", "property": "refractive index and optical absorption", "method": {"name": "r²SCAN by independent particles, moved to HSE06's gap, without excitons, local fields, phonons or spin–orbit coupling", "program": "dft", "known_error": "In our tests on 54 crystals with direct gaps over 1.2 eV, it missed the refractive index measured below the gap by 3% on average, while Abbe numbers were about a quarter too high, and absorption near the edge was often only half the measured."}, "notes": ["The onsets share the error of HSE06's gap. In our tests on 19 crystals other than halides to which it gave over 6 eV, HSE06 missed the measured gap, mostly an edge of absorption, by 0.65 eV on average, and was usually too narrow.", "The remaining notes are on the crystal's structure and ground state.", "The gap in r²SCAN is typically 20 to 30% too narrow, by our tests."], "values": {"refractive_index_at_long_wavelengths": 1.61, "electronic_permittivity": 2.58, "refractive_index_at_589_nm": 1.62, "birefringence_at_long_wavelengths": 0.006, "birefringence_at_589_nm": 0.006, "abbe_number": 78, "onset_of_direct_absorption_at_1_per_μm_eV": 7.98, "onset_above_band_gap_eV": 0.8, "onset_of_direct_absorption_at_10_per_μm_eV": 8.68, "direct_absorption_at_589_nm_per_μm": 0, "efficiency_of_an_ideal_solar_cell_0.5_μm_thick_by_direct_absorption_percent": 0.0}, "structure": {"cell": {"a": 9.085, "b": 5.184, "c": 13.395, "beta": 91.21}, "sites": [["Na", "4e", 0.0785, 0.2174, 0.387], ["Na", "4e", 0.4124, 0.219, 0.0861], ["Ca", "4e", 0.2784, 0.6843, 0.2512], ["Mg", "4e", 0.2441, 0.7392, 0.996], ["P", "4e", 0.0884, 0.2236, 0.1254], ["P", "4e", 0.4221, 0.2287, 0.3646], ["O", "4e", 0.0768, 0.6851, 0.399], ["O", "4e", 0.1084, 0.1529, 0.7281], ["O", "4e", 0.1561, 0.0952, 0.5478], ["O", "4e", 0.1677, 0.543, 0.6197], ["O", "4e", 0.3259, 0.5121, 0.8792], ["O", "4e", 0.3546, 0.0381, 0.9195], ["O", "4e", 0.4352, 0.203, 0.7544], ["O", "4e", 0.4223, 0.6791, 0.0904]], "relaxed_in": "r²SCAN", "starting_structure": "a measured one from the Crystallography Open Database"}, "ground_state": {"method": "r²SCAN", "program": "dft", "energy_above_hull_meV_per_atom": 0, "magnetic_order": "none"}, "notes_on_the_results": {"notes": ["Every transition is moved up by 1.07 eV, which makes the least direct gap 7.19 eV, as in HSE06. That is also its band gap, to within 0.02 eV.", "The transition across r²SCAN's least direct gap, at Γ, is forbidden or nearly so: its Kane energy 2|p|²/m is under 0.01 eV. The first transition at that point whose mean Kane energy is 1 eV or more lies 1.15 eV higher.", "Direct absorption that is under 1 per μm, but can still matter in a thick piece, begins at the least direct gap of 7.19 eV.", "Some polarisation reaches 1 per μm at 7.84 eV, and at 8.31 eV all of them do, a spread of 0.48 eV. The first polarisation lies at 4° from a and the last nearly perpendicular to the ab plane, 88° apart.", "Up to 14 eV, the mean ε₂, smoothed by 0.1 eV, has a peak of 3.4 at 11.6 eV."]}, "run_times": {"this_property": ["HSE06 single point with band energies (56 atoms, 8 k-points, bands at 6 k-points): 57 s on 16 vCPUs (AMD EPYC).", "r²SCAN single point with independent-particle optics (56 atoms, 30 k-points, 367 bands, k·p interpolation between the k-points): 92 s on 16 vCPUs (AMD EPYC).", "r²SCAN single point with independent-particle optics (56 atoms, 30 k-points, 1 k-point for the optics, 123 empty bands): 33 s on 16 vCPUs (AMD EPYC).", "Together these used 49 vCPU-minutes."]}}